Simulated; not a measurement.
{"formula": "Sc2CoNiGa4", "space_group": "Amm2", "property": "Bader charges", "method": {"name": "r²SCAN, with Bader's analysis of the density", "program": "our DFT code", "known_error": "In our tests on over 100 crystals, our DFT code's and VASP's mean charges of an element differed by 0.01 e in the median, and by about 0.3 e at most, in perchlorates, where our DFT code's match a calculation with all the electrons."}, "notes": ["A Bader charge is not an oxidation state: in a salt it's usually smaller, and in an alloy it also counts how the atoms share the space.", "Our own script averages the atoms' charges, and gives any maximum of the density on a bond between two like atoms of a non-metal or metalloid to those atoms.", "Electrons between the atoms, as in an electride, count as an atom's unless the density has a maximum there.", "The remaining notes are on the crystal's structure and ground state.", "r²SCAN puts the magnetic metals Cr, Fe and Co too low in energy beside many of their compounds, so one that has been made can seem unstable, most of all where that element is among its competing phases."], "values": {"mean_charges_e": {"Sc": 1.56, "Co": -0.89, "Ni": -0.93, "Ga": -0.32}, "mean_basin_volumes_Å3": {"Sc": 11.2, "Co": 15.7, "Ni": 15.8, "Ga": 17.1}}, "structure": {"cell": {"a": 6.471, "b": 3.992, "c": 9.467}, "sites": [["Sc", "2a", 0, 0, 0], ["Sc", "2b", 0.5, 0, 0.1456], ["Co", "2a", 0, 0, 0.2783], ["Ni", "2b", 0.5, 0, 0.8642], ["Ga", "4c", 0.1987, 0, 0.712], ["Ga", "4c", 0.3005, 0, 0.4308]], "relaxed_in": "r²SCAN", "starting_structure": "a calculated one from the Open Quantum Materials Database"}, "ground_state": {"method": "r²SCAN", "program": "our DFT code", "energy_above_hull_meV_per_atom": 11, "magnetic_order": "none"}, "run_times": {"this_property": ["Our DFT code, r²SCAN single point with Bader charges (8 atoms, 800 k-points): 56 s on 4 vCPUs (AMD EPYC)."]}}